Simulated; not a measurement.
{"formula": "LiAgI2", "space_group": "P3m1", "property": "spin–orbit splittings at the band edges", "method": {"name": "r²SCAN with spin–orbit coupling", "program": "dft", "known_error": "In our tests on 11 semiconductors with no atom heavier than tellurium, r²SCAN's split-off energies were typically 5% under the measured ones (in Carrier and Wei, arXiv:cond-mat/0403409), while its gaps are usually too narrow, and its spin splittings have had only one test against measurement (Sakano et al., arXiv:1205.3005)."}, "notes": ["The bands, and so the gap, were made self-consistent with spin–orbit coupling, with no atom moved.", "The remaining notes are on the crystal's structure and ground state.", "r²SCAN+rVV10 puts Cu's and Ag's filled d levels too high, so such a compound's gap is typically 1 to 2 eV too narrow, and can close.", "With spin–orbit coupling a gap in r²SCAN+rVV10 is usually too narrow, so it needn't be nearer the real one than the gap without."], "structure": {"cell": {"a": 4.559, "c": 7.412}, "sites": [["Li", "1a", 0, 0, 0], ["Ag", "1b", "1/3", "2/3", 0.4886], ["I", "1a", 0, 0, 0.6278], ["I", "1b", "1/3", "2/3", 0.1089]], "relaxed_in": "r²SCAN+rVV10", "starting_structure": "a calculated one, made by putting other elements into a structure from the Materials Project or the Crystallography Open Database and relaxing it with the learned potential PET-OMat"}, "values": {"r²SCAN_gap_without_the_coupling_eV": 2.72, "r²SCAN_gap_with_the_coupling_eV": 2.5, "valence_top_at": "Γ", "conduction_bottom_at": "Γ", "valence_split_off_energy_eV": 0.57, "valence_spin_splitting_meV": 0, "valence_spin_splitting_coefficient_α_eV_Å": "under 0.05", "conduction_spin_splitting_meV": 0, "conduction_spin_splitting_coefficient_α_eV_Å": 0.18}, "ground_state": {"method": "r²SCAN+rVV10", "program": "dft", "energy_above_hull_meV_per_atom": 15, "magnetic_order": "none"}, "notes_on_the_results": {"notes": ["Without the coupling, the valence edge at Γ has three levels within 294 meV. With it, the second pair of levels there lies 166 meV lower than the first, and the third 708 meV lower. That fits one threefold level which the crystal field has split, with a split-off energy of 569 meV, though the levels' orbitals weren't examined.", "Without the coupling, the conduction edge isn't a threefold level that lies clear of the other bands, so it gets no split-off energy.", "Spins at the valence edge: the band's two branches lie within 1 meV of each other. Near Γ they have no splitting that is linear in k, or one with a coefficient under 0.05 eV Å. The fit gives about 0.033, which is too small to be resolved here.", "Spins at the conduction edge: the band's two branches lie within 1 meV of each other. Near Γ they part by 2αk, with a linear coefficient α of 0.18 eV Å across [0 0 1] and next to nothing along it. The spins circle round the point at right angles to k, in Rashba's pattern. Their component along any one axis makes up at most 50% of their squared length, with each direction of k weighted by its splitting squared. Rashba's pattern makes up 100% of the spins' squared length, with the same weights."]}, "run_times": {"this_property": ["r²SCAN single point, 2 runs (4 atoms): 5 s (75 k-points) and 7 s (320 k-points) on 4 vCPUs (AMD EPYC).", "r²SCAN single point with band energies, 2 runs (4 atoms, 75 k-points): 4 s (bands at 7 k-points) and 9 s (bands at 68 k-points) on 4 vCPUs (AMD EPYC).", "r²SCAN+SOC single point with band energies (4 atoms, 75 k-points, with a search for the band edges over many further k-points): 8 s on 16 vCPUs (AMD EPYC).", "Together these used 3.8 vCPU-minutes."]}}